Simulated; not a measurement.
{"formula": "MgPd4Sb2", "space_group": "P4/mmm", "property": "orbital make-up of the electronic states", "method": {"name": "r²SCAN, with Löwdin's projections of the states", "program": "our DFT code", "known_error": "In our tests on 61 crystals, our DFT code and VASP agreed within 0.05 eV on a centre and 1 point on a share nine times in ten, but another choice of orbitals often changes a share by 10 to 60% of itself, and typically moves a centre by 0.1 eV, or by 0.3 for an early metal's d and 0.7 for a metal's p."}, "notes": ["Our DFT code projects the states on free atoms' orbitals, made orthogonal by Löwdin's method, and our own script averages over energy, so counts and shares are approximate.", "A shell's centre is the mean energy of the middle 80% of its filled states, over all its element's atoms, and its marks are the means around their 10% and 90% points. Its count includes its share of the bonds, so a formally empty shell has one too.", "Energies are from the Fermi level, and states are counted down to −12 eV, or −17 for Sb 5s and Sb 5p. A shell may have gaps between its marks, so its centre is a mean and needn't be a level. Weight in a distant band can pull a mark far out, and the centre too.", "Densities of states are of both spins, and are converged to about 5%, except beside narrow peaks and in dips. Those at the Fermi level are averaged over about 0.1 eV, so beside a steep edge they take in its tail.", "The rest of the states lies in shells that aren't named, such as most elements' outer s, or in no orbital, as between the atoms. Most metals' empty p shells aren't projected on, so their neighbours' counts and shares take in part of that weight.", "These states are calculated without spin–orbit coupling, which would split Sb 5p."], "values": {"filled_shells": {"Pd 4d": {"electrons_per_atom": 9.5, "centre_eV": -3.24, "lower_mark_eV": -5.0, "upper_mark_eV": -1.7}, "Sb 5s": {"electrons_per_atom": 1.6, "centre_eV": -10.32, "lower_mark_eV": -11.3, "upper_mark_eV": -3.8}, "Sb 5p": {"electrons_per_atom": 3.6, "centre_eV": -4.12, "lower_mark_eV": -6.3, "upper_mark_eV": -0.6}}, "states_at_the_fermi_level_per_eV_per_atom": 0.44, "mean_states_per_eV_per_atom_in_ranges_from_the_fermi_level": {"−1.5 to 0 eV": 0.5, "−0.3 to 0 eV": 0.5, "0 to 0.3 eV": 0.42, "0 to 1.5 eV": 0.34}, "shares_at_the_fermi_level_percent": {"Pd 4d": 41, "Sb 5p": 39, "Sb 5s": 5, "the rest": 15}, "states_at_the_fermi_level_per_eV_per_atom_of_its_element": {"Pd 4d": 0.31, "Sb 5s": 0.084, "Sb 5p": 0.6}}, "structure": {"cell": {"a": 4.476, "c": 6.354}, "sites": [["Mg", "1a", 0, 0, 0], ["Pd", "4i", 0, 0.5, 0.2525], ["Sb", "1b", 0, 0, 0.5], ["Sb", "1c", 0.5, 0.5, 0]], "relaxed_in": "r²SCAN", "starting_structure": "a calculated one from the Alexandria database"}, "ground_state": {"method": "r²SCAN", "program": "our DFT code", "energy_above_hull_meV_per_atom": 81, "magnetic_order": "none"}, "notes_on_the_results": {"notes": ["Within 1.5 eV of the Fermi level the density of states, per eV and atom and averaged over about 0.1 eV, is highest (0.71) at −0.85 eV. It stays above half of that from −1.13 to +0.68 eV. Within 1.5 eV of the Fermi level it is lowest (0.21) at the upper end of that range."]}, "run_times": {"this_property": ["Our DFT code, r²SCAN single point with density of states (7 atoms, 384 k-points, 2,475-point k-mesh for the density of states): 59 s on 4 vCPUs (Intel Xeon)."]}}